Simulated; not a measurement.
{"formula": "TmPtSb", "space_group": "F-43m", "property": "band gap under pressure", "method": {"name": "r²SCAN, from cells of slightly less and more volume with the shape and atoms relaxed, at 0 K", "program": "our DFT code", "known_error": "In our tests of r²SCAN on nine mostly stiff crystals without moments, the gap's dE/d ln V was on average 1.0 eV from the measured one and its dE/dP 7 meV per GPa, though a soft crystal's error per GPa can be many times that; none of those tests used our PAW files with 4f in the core."}, "notes": ["With 4f held in the core, the band edges are those of the other electrons, and the real crystal may have a 4f level between them.", "The remaining notes are on the crystal's structure and ground state.", "Tm is calculated as trivalent, with its 4f electrons held in the core, so their moment and levels are left out. Its PAW file is pslibrary's, regenerated with an added f projector that was set by agreement with VASP.", "Tm's empty 4f level may really lie below the conduction band, and narrow the gap.", "The ground state's band edges weren't searched for again with spin–orbit coupling, so its gap with that may be too wide. The ground state's two gaps alone don't show whether spin–orbit coupling has inverted the bands.", "With spin–orbit coupling a gap in r²SCAN is usually too narrow, unless the bands are inverted, so it needn't be nearer the real one than the gap without.", "The ground state's values with spin–orbit coupling are our DFT code's without it, plus the changes that VASP finds in r²SCAN, since our DFT code can't add it with our PAW files that hold 4f electrons in the core."], "caution": "Some of these results are doubtful; see the notes after them.", "values": {"gap_slope_with_pressure_meV_per_GPa": 70.9, "gap_slope_with_log_volume_eV": -8.1, "least_direct_gap_slope_with_log_volume_eV": -8.1, "hydrostatic_bulk_modulus_GPa": 114}, "structure": {"cell": {"a": 6.511}, "sites": [["Tm", "4a", 0, 0, 0], ["Pt", "4c", 0.25, 0.25, 0.25], ["Sb", "4b", 0.5, 0.5, 0.5]], "relaxed_in": "r²SCAN", "starting_structure": "a calculated one from the Materials Project"}, "ground_state": {"method": "r²SCAN", "program": "our DFT code", "energy_above_hull_meV_per_atom": 0, "band_gap_eV": 0.29, "band_gap_with_spin_orbit_eV": 0.06, "magnetic_order_without_4f_moments": "none"}, "notes_on_the_results": {"notes": ["With 1% less and more volume (steps of 0.01 in ln V), and the shape and atoms relaxed, the pressure changes by +1.17 and −1.12 GPa, which is a bulk modulus of 114 GPa.", "The r²SCAN gap changes by +82 meV when squeezed and by −80 meV when stretched, so dE/d ln V is −8.10 eV and dE/dP is 70.9 meV per GPa.", "The gap stays direct, so the least direct gap has nearly the same slope.", "Spin–orbit coupling more than halves the gap in r²SCAN, so these values, which leave it out, may be far off.", "The remaining notes are on the crystal's structure and ground state.", "Without spin–orbit coupling, a narrow gap in r²SCAN of a compound of Sb, Te, Hg or Tl can be too wide as well as too narrow."]}, "run_times": {"this_property": ["Our DFT code, r²SCAN relaxation in a fixed cell, 3 runs (3 atoms, 8×8×8 k-mesh, 1 step): 8 to 9 s each on 4 vCPUs (AMD EPYC), summing to 26 s.", "Our DFT code, r²SCAN single point with band energies, 2 runs (3 atoms, 7×7×7 k-mesh, bands at 72 k-points): 7 to 9 s each on 4 vCPUs (AMD EPYC).", "Together these used 2.8 vCPU-minutes."]}}